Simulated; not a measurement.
{"formula": "Pb2ScTaO6", "space_group": "Fm-3m", "property": "surface energy and band edges", "of": {"face": "(1 1 1)", "termination": "half a plane of Sc, with PbO3 at 1.20 Å beneath it as cut"}, "method": {"name": "r²SCAN on a slab", "program": "dft"}, "notes": ["The cut leaves half of one plane on each side, and a face that ends in a whole plane can have very different values.", "The cut breaks 21.0 Pb–O (2.88 Å) and 10.5 Sc–O (2.08 Å) bonds per nm², for the two new faces together.", "The slab is bare and stoichiometric. A learned potential (PET-OMat) chose its cut and starting positions, from which r²SCAN relaxed it, with its middle held.", "The values leave out spin–orbit coupling.", "The remaining notes are on the crystal's structure and ground state.", "A real form can lie above another if it is made at high pressure or temperature. DFT can also misrank two forms, as r²SCAN puts rutile above anatase, and hcp Co above bcc.", "In a wide-gap oxide of Ti, V, Nb, Ta, Mo or W, the gap in r²SCAN is typically 0 to 15% below the measured edge of absorption, by our tests.", "With spin–orbit coupling a gap in r²SCAN is usually too narrow, so it needn't be nearer the real one than the gap without."], "caution": "Some of these results are doubtful; see the notes after them.", "structure": {"cell": {"a": 8.132}, "sites": [["Pb", "8c", 0.25, 0.25, 0.25], ["Sc", "4a", 0, 0, 0], ["Ta", "4b", 0.5, 0.5, 0.5], ["O", "24e", 0.2563, 0, 0]], "relaxed_in": "r²SCAN", "starting_structure": "a calculated one from the Materials Project", "slab": {"atoms": 100, "thickness_A": 23.5, "surface_cell": {"a": 5.75, "b": 9.96, "gamma": 90.0}}}, "values": {"surface_energy_J_per_m2": null, "ionisation_energy_eV": null, "electron_affinity_eV": null}, "ground_state": {"method": "r²SCAN", "program": "dft", "energy_above_hull_meV_per_atom": 37, "magnetic_order": "none"}, "notes_on_the_results": {"notes": ["More than 3.5 Å below the face, neighbouring atoms move 0.6 Å against each other as the slab relaxes, so it may no longer be a piece of this crystal. So its figures are unreliable, and none is given as a value.", "The remaining notes are on the crystal's structure and ground state.", "Another structure of this formula, one from our own calculations in space group R3, lies 25 meV per atom below the crystal."], "on_the_method": {"known_error": "None applies, since it gives no value."}}, "run_times": {"this_property": ["The learned potential PET-OMat, first guess at the structure, which DFT may not use (10 atoms): 9 s on 4 vCPUs (AMD EPYC).", "The learned potential PET-OMat, screening and relaxations of candidate slabs, 4 runs (at most 128 atoms): from 2.7 min (1 face) to 7.7 min (8 faces) on 16 vCPUs (AMD EPYC), summing to 18 min.", "r²SCAN relaxation in a fixed cell (40 atoms, 6 k-points, cell with vacuum, 7 steps): 65 s on 4 vCPUs (Intel Xeon 6975P-C).", "r²SCAN single point, 2 runs: 6 s (10 atoms, 108 k-points) and 41 s (40 atoms, 12 k-points, cell with vacuum) on 4 vCPUs.", "r²SCAN relaxation in a fixed cell, 5 runs (cell with vacuum): from 28 s (60 atoms, 6 k-points, 9 steps) to 2.5 min (160 atoms, 4 k-points, 11 steps) on 16 vCPUs (AMD EPYC), summing to 5.8 min.", "r²SCAN single point, 5 runs (cell with vacuum): from 19 s (60 atoms, 12 k-points) to 73 s (160 atoms, 6 k-points) on 16 vCPUs (AMD EPYC), summing to 3.4 min.", "r²SCAN single point, 3 runs: from 18 s (20 atoms, 72 k-points) to 23 s (40 atoms, 6 k-points, cell with vacuum) on 4 vCPUs (AMD EPYC), summing to 59 s.", "r²SCAN single point with band energies, 3 runs (cell with vacuum): from 40 s (60 atoms, 12 k-points, bands at 22 k-points) to 4.0 min (160 atoms, 6 k-points, bands at 14 k-points) on 16 vCPUs (AMD EPYC), summing to 5.8 min.", "r²SCAN single point with band energies (10 atoms, 4×4×4 k-mesh, bands at 1 k-point): 5 s on 4 vCPUs (AMD EPYC).", "HSE06 single point (10 atoms, 4×4×4 k-mesh): 10 s on 16 vCPUs (Intel Xeon).", "HSE06 single point (40 atoms, 6 k-points, cell with vacuum): 41 s on 16 vCPUs (AMD EPYC).", "Together these used 9.2 vCPU-hours.", "These runs were for 3 cuts of its faces together."]}}